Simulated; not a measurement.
{"formula": "BiGeSbO6", "space_group": "P-31c", "property": "infrared spectrum", "method": {"name": "r²SCAN, from the harmonic vibrations at Γ and the Born charges", "program": "dft", "known_error": "In our tests of r²SCAN on 200 measured infrared and Raman lines of 41 crystals, half of the frequencies were within 1.6% and nine in ten within 7%, soft ones worst, but no intensity was compared with a measurement."}, "notes": ["By symmetry, the optical modes are 3A1g + 8Eg, seen in Raman spectra alone; 5A2u + 9Eu, seen in infrared spectra alone; and 4A1u + 5A2g, seen in neither.", "Only a few kinds of bond are examined in naming a mode's motion, so it may also stretch others.", "The lines are at their harmonic, transverse frequencies. Stability away from Γ wasn't calculated. Intensities are areas, averaged over directions and for a mole of the formula as it's written. A relative one has the largest as 100, and is null where symmetry forbids the line. Brackets give the direction of the field that is absorbed. Only the main shares of the kinetic energy are given.", "The values leave out spin–orbit coupling.", "The remaining notes are on the crystal's structure and ground state.", "With spin–orbit coupling a gap in r²SCAN is usually too narrow, so it needn't be nearer the real one than the gap without."], "structure": {"cell": {"a": 5.139, "c": 10.026}, "sites": [["Bi", "2b", 0, 0, 0], ["Ge", "2c", "1/3", "2/3", 0.25], ["Sb", "2d", "2/3", "1/3", 0.25], ["O", "12i", 0.0121, 0.378, 0.1433]], "relaxed_in": "r²SCAN", "starting_structure": "a calculated one from the Alexandria database"}, "values": {"infrared_active_lines": 14, "strongest_line_cm-1": 388, "its_intensity_km_per_mol": 2685, "total_intensity_km_per_mol": 8730, "highest_polar_longitudinal_frequency_cm-1": 701, "lines": [{"frequency_cm-1": 77, "symmetry": "Eu (⊥ c)", "relative_intensity": 0, "raman_active": false, "kinetic_energy": "Bi 99%"}, {"frequency_cm-1": 98, "symmetry": "Eg", "relative_intensity": null, "raman_active": true, "kinetic_energy": "Sb 45%, O 30%, Ge 26%"}, {"frequency_cm-1": 101, "symmetry": "Eu (⊥ c)", "relative_intensity": 18, "raman_active": false, "kinetic_energy": "Bi 58%, Sb 17%, O 16%"}, {"frequency_cm-1": 106, "symmetry": "A2u (∥ c)", "relative_intensity": 18, "raman_active": false, "kinetic_energy": "Bi 55%, O 28%"}, {"frequency_cm-1": 132, "symmetry": "A2g", "relative_intensity": null, "raman_active": false, "kinetic_energy": "Sb 54%, O 31%"}, {"frequency_cm-1": 150, "symmetry": "A1u", "relative_intensity": null, "raman_active": false, "kinetic_energy": "Bi 99%"}, {"frequency_cm-1": 164, "symmetry": "A2g", "relative_intensity": null, "raman_active": false, "kinetic_energy": "Ge 60%, Sb 30%"}, {"frequency_cm-1": 166, "symmetry": "A2u (∥ c)", "relative_intensity": 0, "raman_active": false, "kinetic_energy": "Ge 46%, Sb 43%"}, {"frequency_cm-1": 212, "symmetry": "Eu (⊥ c)", "relative_intensity": 0, "raman_active": false, "kinetic_energy": "O 96%"}, {"frequency_cm-1": 244, "symmetry": "Eg", "relative_intensity": null, "raman_active": true, "kinetic_energy": "O 92%"}, {"frequency_cm-1": 258, "symmetry": "A2u (∥ c)", "relative_intensity": 10, "raman_active": false, "kinetic_energy": "O 90%"}, {"frequency_cm-1": 304, "symmetry": "Eu (⊥ c)", "relative_intensity": 20, "raman_active": false, "kinetic_energy": "O 89%"}, {"frequency_cm-1": 307, "symmetry": "A1u", "relative_intensity": null, "raman_active": false, "kinetic_energy": "O 100%"}, {"frequency_cm-1": 324, "symmetry": "Eg", "relative_intensity": null, "raman_active": true, "kinetic_energy": "O 81%, Sb 18%"}, {"frequency_cm-1": 331, "symmetry": "A2g", "relative_intensity": null, "raman_active": false, "kinetic_energy": "O 85%"}, {"frequency_cm-1": 337, "symmetry": "Eu (⊥ c)", "relative_intensity": 0, "raman_active": false, "kinetic_energy": "Ge 58%, Sb 33%"}, {"frequency_cm-1": 341, "symmetry": "Eg", "relative_intensity": null, "raman_active": true, "kinetic_energy": "Ge 64%, Sb 23%"}, {"frequency_cm-1": 352, "symmetry": "A1g", "relative_intensity": null, "raman_active": true, "kinetic_energy": "O 100%"}, {"frequency_cm-1": 388, "symmetry": "Eu (⊥ c)", "relative_intensity": 100, "raman_active": false, "kinetic_energy": "O 86%", "motion": "stretches Ge–O"}, {"frequency_cm-1": 463, "symmetry": "Eg", "relative_intensity": null, "raman_active": true, "kinetic_energy": "O 98%", "motion": "stretches Ge–O"}, {"frequency_cm-1": 467, "symmetry": "A2u (∥ c)", "relative_intensity": 74, "raman_active": false, "kinetic_energy": "O 58%, Ge 26%", "motion": "stretches Ge–O"}, {"frequency_cm-1": 493, "symmetry": "Eu (⊥ c)", "relative_intensity": 55, "raman_active": false, "kinetic_energy": "O 94%", "motion": "stretches Sb–O and Ge–O"}, {"frequency_cm-1": 524, "symmetry": "Eg", "relative_intensity": null, "raman_active": true, "kinetic_energy": "O 89%", "motion": "stretches Ge–O and Sb–O"}, {"frequency_cm-1": 533, "symmetry": "Eu (⊥ c)", "relative_intensity": 15, "raman_active": false, "kinetic_energy": "O 97%", "motion": "stretches Sb–O and Ge–O"}, {"frequency_cm-1": 561, "symmetry": "Eg", "relative_intensity": null, "raman_active": true, "kinetic_energy": "O 100%", "motion": "stretches Sb–O"}, {"frequency_cm-1": 583, "symmetry": "A2g", "relative_intensity": null, "raman_active": false, "kinetic_energy": "O 94%", "motion": "stretches Ge–O"}, {"frequency_cm-1": 611, "symmetry": "A2u (∥ c)", "relative_intensity": 6, "raman_active": false, "kinetic_energy": "O 94%", "motion": "stretches Sb–O"}, {"frequency_cm-1": 645, "symmetry": "A1g", "relative_intensity": null, "raman_active": true, "kinetic_energy": "O 100%", "motion": "stretches Ge–O"}, {"frequency_cm-1": 646, "symmetry": "Eu (⊥ c)", "relative_intensity": 8, "raman_active": false, "kinetic_energy": "O 97%", "motion": "stretches Sb–O"}, {"frequency_cm-1": 648, "symmetry": "A1u", "relative_intensity": null, "raman_active": false, "kinetic_energy": "O 100%", "motion": "stretches Ge–O"}, {"frequency_cm-1": 681, "symmetry": "Eg", "relative_intensity": null, "raman_active": true, "kinetic_energy": "O 97%", "motion": "stretches Sb–O"}, {"frequency_cm-1": 686, "symmetry": "A1u", "relative_intensity": null, "raman_active": false, "kinetic_energy": "O 99%", "motion": "stretches Sb–O"}, {"frequency_cm-1": 693, "symmetry": "A1g", "relative_intensity": null, "raman_active": true, "kinetic_energy": "O 100%", "motion": "stretches Sb–O"}, {"frequency_cm-1": 702, "symmetry": "A2g", "relative_intensity": null, "raman_active": false, "kinetic_energy": "O 79%", "motion": "stretches Sb–O"}]}, "ground_state": {"method": "r²SCAN", "program": "dft", "energy_above_hull_meV_per_atom": 3, "magnetic_order": "none"}, "notes_on_the_results": {"notes": ["The Born charges, as means over directions and each element's atoms, are 5.10 for Bi, 4.19 for Ge, 4.80 for Sb and −2.35 for O. A line's dipole needn't follow from the mean Born charges, since their principal values run from −3.61 to −1.23 for O.", "The remaining notes are on the crystal's structure and ground state.", "Without spin–orbit coupling, a wide gap in r²SCAN of an oxide of Bi is typically within about 10% of the measured edge of absorption."]}, "run_times": {"this_property": ["r²SCAN DFPT Γ-point phonons, permittivity and Born charges with their ground state (18 atoms, 48 k-points, further k-points of its own for the field's response): 47 s on 16 vCPUs (Intel Xeon)."]}}